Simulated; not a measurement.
{"formula": "ReTeS", "space_group": "F-43m", "property": "electronic permittivity and Born charges", "method": {"name": "HSE06 perturbation theory, with the ions held, on the structure from r²SCAN", "program": "dft", "known_error": "In our tests of HSE06 on 19 crystals without moments, the electronic permittivity was typically 2% from the measured one, and at worst 35% too low."}, "notes": ["The indices and the reflectance, at normal incidence, hold well below the gap and above the vibrations, and the polarisability is by Clausius and Mossotti's relation.", "Tensors have x along a and y in the plane of a and b, and a Born tensor is that of the atom at its site's listed position, with a row for each direction of the field.", "The structure's stability wasn't tested in HSE06.", "The remaining notes are on the crystal's structure and ground state.", "With spin–orbit coupling a gap in r²SCAN is usually too narrow, so it needn't be nearer the real one than the gap without."], "caution": "Some of these results are doubtful; see the notes after them.", "structure": {"cell": {"a": 10.136}, "sites": [["Re", "16e", 0.0973, 0.0973, 0.0973], ["Te", "16e", 0.3723, 0.3723, 0.3723], ["S", "16e", 0.8716, 0.8716, 0.8716]], "relaxed_in": "r²SCAN", "starting_structure": "a measured one from the Crystallography Open Database"}, "values": {"electronic_permittivity": 13.9, "refractive_index": 3.72, "principal_refractive_indices": [3.724, 3.724, 3.724], "birefringence": 0.0, "reflectance_below_the_gap": 0.332, "electronic_polarisability_Å3_per_formula_unit": 12.6, "electronic_permittivity_tensor": [[13.9, 0, 0], [0, 13.9, 0], [0, 0, 13.9]], "born_charges_e": [{"site": "Re", "mean": -1.73, "tensor": [[-1.73, 0.32, 0.32], [0.32, -1.73, 0.32], [0.32, 0.32, -1.73]]}, {"site": "Te", "mean": 0.77, "tensor": [[0.77, 0.5, 0.5], [0.5, 0.77, 0.5], [0.5, 0.5, 0.77]]}, {"site": "S", "mean": 0.96, "tensor": [[0.96, -0.1, -0.1], [-0.1, 0.96, -0.1], [-0.1, -0.1, 0.96]]}]}, "ground_state": {"method": "r²SCAN", "program": "dft", "energy_above_hull_meV_per_atom": 0, "magnetic_order": "none"}, "notes_on_the_results": {"notes": ["Where the gap without exact exchange is narrow or closed, as it is here, HSE06's electronic permittivity can be far off.", "Spin–orbit coupling more than halves the gap in r²SCAN, so these values, which leave it out, may be far off.", "The remaining notes are on the crystal's structure and ground state.", "In r²SCAN, a gap as narrow as this crystal's is often half the real one, or less."]}, "run_times": {"this_property": ["HSE06 single point (12 atoms, 3×3×3 k-mesh): 45 s on 16 vCPUs (Intel Xeon).", "HSE06 DFPT permittivity and Born charges with their ground state (12 atoms, 3×3×3 k-mesh, further k-points of its own for the field's response): 78 s on 16 vCPUs (AMD EPYC).", "Together these used 33 vCPU-minutes."]}}